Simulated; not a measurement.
{"formula": "Cs3HSe2O8", "space_group": "C2/m", "property": "relaxed structure and formation energy", "method": {"name": "r²SCAN", "program": "dft", "known_error": "On oxides and halides in our tests, it missed measured formation enthalpies by 0.07 eV per atom and volumes by 1% on average. Its competing phases and elements may have used one too. Put on one zero, their energies agreed within 0.13 meV per atom in nine of ten, but about one magnetic run in fifty ended in another state."}, "notes": ["A learned potential took the relaxation's first steps, and DFT finished it. No distortion of lower symmetry was looked for, except any that an order of spins or orbitals brings, so the crystal may be unstable against one.", "The hull is built from a list of measured and predicted phases of these elements, in the same method. Most of those were relaxed by a learned potential and then loosely by DFT, which in a few left the potential's cell as it was.", "A label such as Cs1 counts that element's sites, in the structure's order.", "The formation energy is relative to bcc Cs, H₂ molecules, trigonal Se and O₂ molecules.", "The gap in r²SCAN is typically 20 to 30% too narrow, by our tests."], "structure": {"cell": {"a": 10.932, "b": 6.382, "c": 8.458, "beta": 112.09}, "sites": [["Cs", "2a", 0, 0, 0], ["Cs", "4i", 0.1973, 0, 0.609], ["H", "2b", 0, 0.5, 0], ["Se", "4i", 0.4301, 0, 0.2358], ["O", "4i", 0.2893, 0, 0.2608], ["O", "4i", 0.3961, 0, 0.0214], ["O", "8j", 0.0165, 0.2875, 0.3112]], "relaxed_in": "r²SCAN", "before_relaxation": {"source": "a calculated one from the Materials Project", "space_group": "C2/m", "cell": {"a": 11.089, "b": 6.512, "c": 8.681, "beta": 111.82}, "sites": [["Cs", "2a", 0, 0, 0], ["Cs", "4i", 0.198, 0, 0.6099], ["H", "2b", 0, 0.5, 0], ["Se", "4i", 0.4289, 0, 0.2341], ["O", "4i", 0.2871, 0, 0.2576], ["O", "4i", 0.397, 0, 0.0221], ["O", "8j", 0.0149, 0.2877, 0.3093]]}}, "values": {"formation_energy_eV_per_atom": -1.386, "energy_above_hull_meV_per_atom": 0, "cohesive_energy_eV_per_atom": 3.68, "band_gap_eV": 4.83, "gap_is_direct": false, "least_direct_gap_eV": 4.84, "density_g_per_cm3": 4.16, "volume_Å3_per_atom": 19.53, "magnetic_order": "none", "dimensions_of_bonding": 3, "is_polar": false, "nearest_neighbours_Å": {"H–O": 1.22, "Se–O": 1.63, "Cs–O": 3.1}, "neighbours": {"Cs1": "10 O (2 at 3.10, 4 at 3.16 and 4 at 3.41 Å)", "Cs2": "10 O at 3.14 to 3.45 Å", "H": "2 O at 1.22 Å (180° apart)", "Se": "4 O (1 at 1.63, 2 at 1.64 and 1 at 1.71 Å) [SeO₄ tetrahedron, angles 106 to 113°]", "O1 and O3": "1 Se at 1.63 to 1.64 Å and 4 Cs at 3.10 to 3.45 Å", "O2": "1 H at 1.22 Å, 1 Se at 1.71 Å and 3 Cs (1 at 3.35 and 2 at 3.41 Å)"}, "shortest_distances_of_other_pairs_Å": {"Cs–Se": 3.78}, "lowest_mixture_of_other_formulas": [{"formula": "Cs2SeO4", "space_group": "Pnma", "share_of_atoms": 0.5, "formation_energy_eV_per_atom": -1.561, "structure_is_from": "the Materials Project"}, {"formula": "CsHSeO4", "space_group": "P2_1/c", "share_of_atoms": 0.5, "formation_energy_eV_per_atom": -1.202, "structure_is_from": "the Materials Project"}], "energy_above_that_mixture_meV_per_atom": -5}, "measured": ["Measured on Cs3HSe2O8 (P21/m): volume 18.88 Å³/atom (diffraction).", "Measured on Cs3HSe2O8 (P21/m): volume 18.91 Å³/atom (diffraction)."], "notes_on_the_results": {"notes": ["Another structure of this formula, a measured one (COD 1535130) in space group P2_1/m, lies 3 meV per atom below the crystal, which counts as a tie, and has nearly the same volume.", "The relaxed crystal is itself among the listed phases, one from the Materials Project, and the Materials Project or the COD lists a sample in its space group.", "No moments survive from a start with parallel spins.", "The band gap is indirect, from the zone-boundary point k = (0.5, 0.5, 0) to Γ. The least direct gap lies at Γ. Here k is in the reciprocal axes of the conventional cell."]}, "run_times": {"relaxation_and_ground_state": ["r²SCAN single point, 2 runs (14 atoms): 12 s (30 k-points, spin-polarised) and 31 s (144 k-points) on 4 vCPUs (AMD EPYC).", "r²SCAN relaxation (14 atoms, 30 k-points, 5 steps): 14 s on 4 vCPUs (AMD EPYC).", "r²SCAN single point with band energies (14 atoms, 30 k-points, bands at 80 k-points): 5 s on 16 vCPUs (AMD EPYC).", "r²SCAN single point with band energies (14 atoms, 30 k-points, bands at 27 k-points): 13 s on 4 vCPUs (AMD EPYC).", "Together these used 6.0 vCPU-minutes."]}}